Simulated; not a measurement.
{"formula": "AuZn3", "space_group": "Pm-3n", "property": "vacancy", "of": {"defect": "Au vacancy", "site": ["Au", "2a", 0, 0, 0], "charge": 0}, "method": {"name": "r²SCAN supercell, relaxed in a fixed cell", "program": "dft", "known_error": "In 25 pure metals the vacancy's energy was 0.3 eV from the measured one on average and up to 1.1 eV off; no alloy or metallic compound was checked, and of magnetic compounds only two oxides, whose O vacancies were 0.3 and 0.9 eV too high."}, "notes": ["It is in a supercell of 64 atoms that repeats every 11.1 Å.", "Its cell was run without spin, so no moment was looked for.", "In the compound the chemical potential of Au is at most its element's, and wherever it is lower, the vacancy costs less by as much.", "An element's sites are numbered in the order in which the structure lists them.", "The values leave out spin–orbit coupling."], "caution": "The crystal's structure or ground state is in some doubt; see the notes after the results.", "structure": {"cell": {"a": 7.851}, "sites": [["Au", "2a", 0, 0, 0], ["Au", "6c", 0.25, 0, 0.5], ["Zn", "24k", 0, 0.1637, 0.3001]], "relaxed_in": "r²SCAN", "starting_structure": "a measured one from the Crystallography Open Database"}, "values": {"formation_energy_with_its_atom_put_in_its_element_eV": 1.15, "the_same_with_no_atom_moved_eV": 1.68, "element_as": "fcc Au (space group Fm-3m)", "change_of_net_moment_muB": null}, "ground_state": {"method": "r²SCAN", "program": "dft", "energy_above_hull_meV_per_atom": 0, "magnetic_order": "none"}, "notes_on_the_results": {"notes": ["Of the sites that DFT relaxed, the cheapest is Au1. The energy with no atom moved is rough, since it adds the gain by relaxing as found on the relaxation's coarser k-points.", "Relaxing moves the nearest atoms: 12 Zn by 0.15 Å inwards.", "The final run's finer k-points lowered the vacancy's energy by 0.11 eV, which is included. A learned potential (PET-OMat) gave DFT its first guesses, and found no other low minimum by pushing the atoms around this vacancy. Also relaxed: Au2, 0.66 eV higher (its largest move is Zn's 0.66 Å and its shortest new contact is Zn–Zn at 2.89 Å). That comparison is only on the relaxation's coarser k-points.", "The remaining notes are on the crystal's structure and ground state.", "Learned potentials relaxed some other structures of this formula and put them higher, and DFT didn't calculate them, so one may still be lower."]}, "run_times": {"this_property": ["The learned potential PET-OMat, relaxations of a supercell with a vacancy (63 atoms, 2 defect positions): 29 s on 16 vCPUs (AMD EPYC).", "r²SCAN relaxation in a fixed cell, 4 runs (16 k-points): from 12 s (64 atoms, 4 steps) to 49 s (63 atoms, 7 steps) on 16 vCPUs (Intel Xeon), summing to 2.1 min.", "r²SCAN single point, 3 runs: from 14 s (63 atoms, 16 k-points) to 39 s (63 atoms, 6×6×6 k-mesh) on 16 vCPUs (Intel Xeon), summing to 71 s.", "r²SCAN single point, 2 runs: 28 s (32 atoms, 32 k-points) and 39 s (63 atoms, 16 k-points) on 4 vCPUs (Intel Xeon).", "Together these used 65 vCPU-minutes.", "Its runs, timed or not, include those on the perfect crystal, but not any shared ones behind its element's energy."]}}